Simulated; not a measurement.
{"property": "adsorption energy", "adsorbate": "HF", "adsorbate_name": "hydrogen fluoride", "adsorbate_formula": "HF", "surface": "bare WC(0001), ending in W", "series": ["Adsorption of the hydrides of C, N, O and F on bare WC(0001), ending in W, changing the element", "Adsorption of the hydrogen halides on bare WC(0001), ending in W, changing the halogen", "Adsorption of HF on the bare close-packed faces of TiN, TaN and WC, changing the compound"], "definition": "The energy of the slab with one adsorbate, less those of the relaxed clean slab and the free adsorbate, so that a negative one means binding. It has no zero-point, thermal or spin–orbit term.", "method": "Plane-wave PAW DFT, with a dipole correction and Gaussian smearing of 0.2 eV, extrapolated to none. r²SCAN+rVV10 relaxed the slabs at a cutoff of 570 eV with a shifted 2×2 mesh, and their energies are single points with a Γ-centred 3×3 mesh. rev-vdW-DF2, vdW-DF2 and RPBE each relaxed the lowest structure and its references again, with no search of its own (so a looser form may be lower in it) and with the slab scaled to its own lattice, at 510 eV (570 for vdW-DF2). The free adsorbate is in a box, at Γ with 0.01 eV of smearing. The DFT code's cutoffs are the middle of a smooth edge, and its single points have its search for lower electronic states. The slab's runs have no spin.", "slab": "The slab was cut from the bulk crystal, with 7 atomic layers, and W outermost on both sides. The lowest 3 are held at the bulk's places. Its cell has 48 W and 36 C, and one adsorbate on one side, which is 1.14 per nm².", "search": "The learned potential PET-MAD with D3 and another learned potential proposed poses from 208 starts and 24 further moves. DFT took a few steps in 10 trials, and went on to relax 3. The search was for the whole molecule, and didn't look for its reactions, whose products may lie much lower. Starts were put in contact, so a barrier may lie between the gas and a structure here.", "known_errors": "Against 5 measured energies of small molecules on RuO₂, IrO₂ and TiN, r²SCAN+rVV10 failed our check. It missed them by 0.47 eV on average (41% of their mean), mostly binding too strongly. The other methods' errors in the energies were 31% in rev-vdW-DF2, 17% in vdW-DF2 and 36% in RPBE. None of those adsorbates had F. Against the RPA on its own structures, on Cu, Ru, Mo and TiN, r²SCAN+rVV10 bound molecules more strongly by 0.42 eV on average (44%, in 38 cases), and atoms and radicals by 0.45 eV (12%, in 17). rev-vdW-DF2 did so by 21% and 13%. In 70 random cases, two searches that were at least as thorough as this one differed by over 0.05 eV in five (by up to 1.2 eV, or about 50%), and in a sixth only one of them found a minimum with the molecule whole. So a lower structure is missed in a few per cent or more. In 25 cases, 1.3 to 2 times the area moved the energy by 0.02 eV on average (1%), and 0.19 at most. On ten metallic faces two more held layers moved CO's and O's energies by 0.06 eV on average (2%), and by 0.13 at most.", "adsorption_energy_eV": {"r²SCAN+rVV10": -0.44, "rev-vdW-DF2": -0.37, "vdW-DF2": -0.25, "RPBE": -0.1}, "agreement": "The 4 functionals agree on the sign. They span 0.34 eV, or 77% of r²SCAN+rVV10's value.", "in_r²SCAN+rVV10": {"geometry": {"about": "A bond here is a distance within 0.4 Å of the sum of two covalent radii, or 0.3 Å with H.", "binding": "Its F is bonded to 1 W of the surface.", "bonds_to_the_surface": {"adsorbate F to surface W (which had 3 C among its neighbours)": {"ang": [2.38], "bond_index_ICOBI": [0.18]}}, "height_of_its_lowest_F_over_the_outermost_W_ang": 2.39, "its_most_changed_bonds_free_and_adsorbed_ang": {"F–H": [[0.921, 0.965]]}, "largest_move_in_the_slab_but_for_H_ang": {"W": 0.04}, "shortest_distance_to_its_periodic_images_ang": 9.15}, "parts_of_the_energy_eV": {"straining_the_slab": 0.02, "straining_the_adsorbate": 0.05, "joining_the_two_in_those_shapes": -0.51}, "rVV10's_term_within_the_whole_eV": -0.11, "bader_charges_e": {"net_on_the_adsorbate's_atoms": -0.12, "at_its_closest_bonds_before_and_after": {"adsorbate F": [-0.72, -0.77], "surface W (which had 3 C among its neighbours)": [0.72, 0.89]}}, "dipole_of_the_free_adsorbate_debye": 1.79, "work_function_clean_and_covered_eV": [5.17, 5.14], "d_band_centre_of_the_clean_site_from_the_fermi_level_eV": {"W": 0.42}, "vibrations": {"about": "Harmonic and unscaled. The slab is fixed. Modes against the surface are rough, and those under 100 cm⁻¹ aren't listed.", "free_per_cm": [4092], "adsorbed_per_cm": [3159, 577, 335, 187, 109, 100], "change_of_zero_point_energy_on_adsorption_eV": 0.02}, "other_relaxed_structures": [{"binding": "Its F is bonded to 1 W of the surface.", "closest_bonds": ["adsorbate F to surface W (which had 3 C among its neighbours), 2.38 Å"], "energy_from_the_same_zero_eV": -0.41}], "structure": {"about": "In Å, from the slab's nearest atom, with z along the outward normal.", "cell_ang": [[10.071, 0.0, 0.0], [-5.035, 8.721, 0.0], [0.0, 0.0, 25.0]], "adsorbate": ["F -0.15 0.25 2.36", "H -0.62 1.04 2.08"], "nearest_atoms_of_the_slab": ["W 0.00 0.00 0.00", "W -2.54 1.48 -0.04", "W -0.01 2.94 -0.04", "C -0.84 1.46 -1.38", "W -2.53 -1.44 -0.04", "W 2.52 1.47 -0.04", "W -0.01 -2.90 -0.04", "W 2.51 -1.44 -0.04", "C -0.84 -1.43 -1.39", "C 1.66 0.01 -1.39"]}}, "as_the_other_functionals_relaxed_it": {"rev-vdW-DF2": {"lattice_longer_by_percent": 0.3, "bond_from_its_F_to_W_ang": 2.4}, "vdW-DF2": {"lattice_longer_by_percent": 2.4, "bond_from_its_F_to_W_ang": 2.57}, "RPBE": {"lattice_longer_by_percent": 0.9, "binding": "Its F is near enough to the surface's W for a long or partial bond.", "distance_from_its_F_to_W_ang": 2.63}}, "orbital_levels_from_the_vacuum_eV": {"about": "An empty level within 1.2 eV of the vacuum is left out.", "r²SCAN+rVV10": {"free_adsorbate": {"highest_filled": -10.07}}}, "runs_below": "They are those on the slab with its adsorbate, and any that ran out of memory. The references' had like inputs, and are left out with their warnings. The first steps were stopped after six on purpose, which the DFT code can call a failure.", "run_times": ["relaxations with a learned potential, and not DFT (86 atoms): 14 s on one shared H100.", "search for poses with the learned potential PET-MAD-S 1.6.0 and D3 (86 atoms): 641 s on 16 vCPUs (Intel Xeon).", "r²SCAN+rVV10 first steps from several poses in the DFT code, 3 runs (86 atoms): 188 to 877 s each on 8 vCPUs (AMD EPYC, Intel Xeon).", "r²SCAN+rVV10 relaxation, 2 runs (86 atoms): 83 to 175 s each on 8 vCPUs (AMD EPYC).", "r²SCAN+rVV10 forces at displaced structures, for vibrations, in the DFT code (86 atoms): 364 s on 8 vCPUs (AMD EPYC).", "r²SCAN+rVV10 single point, 2 runs (86 atoms): 226 to 347 s each on 8 vCPUs (AMD EPYC).", "rev-vdW-DF2 relaxation (86 atoms): 81 s on 8 vCPUs (AMD EPYC).", "rev-vdW-DF2 single point (86 atoms): 50 s on 8 vCPUs (AMD EPYC).", "vdW-DF2 relaxation (86 atoms): 90 s on 8 vCPUs (AMD EPYC).", "vdW-DF2 single point (86 atoms): 103 s on 8 vCPUs (AMD EPYC).", "RPBE relaxation (86 atoms): 67 s on 8 vCPUs (AMD EPYC).", "RPBE single point (86 atoms): 57 s on 8 vCPUs (AMD EPYC)."]}